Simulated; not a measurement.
{"formula": "Ti2SbS", "space_group": "R3m", "property": "electric field gradients and quadrupole couplings", "method": {"name": "r²SCAN", "program": "dft", "known_error": "In our tests on 74 crystals, 83 quadrupole couplings of various elements lay typically 10% from the measured ones, and within 25% four times in five, though small ones can be far off."}, "notes": ["The gradients are for atoms at rest. Vzz is the tensor's principal value of largest size. A coupling is the size of eQVzz/h, for the isotope's tabulated quadrupole moment Q (Stone, IAEA, INDC(NDS)-0833, 2021). A site's number counts its element's sites in the structure's order.", "Spin–orbit coupling is left out, which can move the gradients at and beside Sb. In our tests it moved some heavy elements' by next to nothing, and Bi's in Bi₂Se₃ by over half."], "caution": "Some of these results are doubtful; see the notes after them.", "structure": {"cell": {"a": 3.568, "c": 19.339}, "sites": [["Ti", "3a", 0, 0, 0], ["Ti", "3a", 0, 0, 0.2025], ["Sb", "3a", 0, 0, 0.4333], ["S", "3a", 0, 0, 0.6021]], "relaxed_in": "r²SCAN", "starting_structure": "a calculated one from the Alexandria database"}, "values": {"sites": {"Ti1": {"Vzz_1e21_V_per_m2": -0.38, "asymmetry": 0.0, "isotope": "49Ti", "quadrupole_coupling_size_MHz": 2.28, "highest_NQR_line_MHz": 0.489}, "Ti2": {"Vzz_1e21_V_per_m2": 0.31, "asymmetry": 0.0, "isotope": "49Ti", "quadrupole_coupling_size_MHz": 1.87, "highest_NQR_line_MHz": 0.401}, "Sb": {"Vzz_1e21_V_per_m2": -9.57, "asymmetry": 0.0, "Vzz_axis": "along c", "isotope": "121Sb", "quadrupole_coupling_size_MHz": 126, "highest_NQR_line_MHz": 37.7}, "S": {"Vzz_1e21_V_per_m2": -0.85, "asymmetry": 0.0, "isotope": "33S", "quadrupole_coupling_size_MHz": 1.43, "highest_NQR_line_MHz": 0.714}}}, "ground_state": {"method": "r²SCAN", "program": "dft", "energy_above_hull_meV_per_atom": 112, "magnetic_order": "none"}, "notes_on_the_results": {"notes": ["By Löwdin's projections, Sb's p orbital along the axis of Vzz holds 1.32 electrons, and the two across it 1.21 each on average. These counts move charge from anions to cations, so they compare only between sites with like neighbours, and to about 0.03 electron. In our tests an imbalance of under 0.2 electron followed the gradient poorly.", "At Ti1, Ti2 and S, a coarser mesh of k-points may change the gradient by up to a quarter, or by 0.04 × 10²¹ V/m² where it is small."]}, "run_times": {"this_property": ["r²SCAN single point with electric field gradients, 2 runs (4 atoms): 13 s (6,250 k-points) and 26 s (16,384 k-points) on 16 vCPUs (AMD EPYC).", "r²SCAN single point (4 atoms, 3,200 k-points): 28 s on 4 vCPUs (AMD EPYC).", "Together these used 12 vCPU-minutes."]}}